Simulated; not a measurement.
{"material": "amorphous In₄₁Sn₂₃Zn₂₂W₁₄ oxide", "nominal_atomic_percent": {"In": 15.1, "O": 63.17, "Sn": 8.47, "W": 5.16, "Zn": 8.1}, "how_its_cells_were_made": "The learned potential PET-MAD-S 1.6 cooled 6 melts of about 101 atoms (starting temperature 3300 to 4300 K) at 72 to 94 K/ps, with its pressure corrected to DFT's, to 45% of their starting temperature, and then to 300 K in a few ps. VASP, in r²SCAN+rVV10 without spin, then relaxed each glass's atoms and volume at 0 K. Springs kept the hot anions from pairing. So fast a quench leaves more disorder than a real glass has, and the composition may really crystallise or unmix.", "cell": "Number 3 of 6. One cell's values scatter about the glass's.", "atoms_in_the_cell": {"In": 16, "O": 65, "Sn": 9, "W": 5, "Zn": 8}, "structure": {"method": "A learned potential's quench, last relaxed in r²SCAN+rVV10 by our DFT code.", "cubic_cell_side_angstrom": 11.015, "positions_angstrom": {"In": [[6.18, 4.59, 4.54], [8.22, 10.39, 7.18], [9.82, 5.33, 9.91], [1.46, 2.52, 8.96], [7.68, 7.15, 2.07], [3.01, 8.12, 6.06], [0.51, 0.04, 6.11], [2.09, 6.01, 10.84], [5.86, 9.72, 4.15], [2.91, 2.91, 5.99], [2.61, 9.1, 3.17], [7.33, 3.57, 1.61], [8.59, 1.94, 4.54], [10.25, 10.89, 9.55], [2.11, 5.54, 7.66], [5.04, 1.53, 2.99]], "O": [[11.01, 4.49, 6.47], [8.0, 1.17, 9.17], [9.71, 6.95, 5.46], [2.76, 4.97, 5.78], [4.52, 9.5, 2.4], [0.59, 9.55, 8.07], [7.26, 8.42, 7.32], [10.65, 9.09, 10.76], [6.62, 2.75, 3.59], [9.29, 10.3, 3.21], [8.75, 7.02, 0.03], [7.23, 8.11, 4.07], [10.54, 1.21, 4.75], [5.96, 5.56, 6.37], [9.48, 0.38, 0.47], [4.52, 5.2, 3.41], [6.04, 0.15, 7.83], [1.45, 0.21, 9.81], [9.96, 0.64, 7.55], [7.89, 9.26, 1.17], [8.98, 4.13, 8.43], [5.92, 7.16, 1.08], [3.35, 9.68, 7.93], [1.67, 1.6, 7.02], [3.33, 9.89, 10.71], [9.61, 6.99, 8.52], [6.07, 10.48, 10.71], [6.66, 0.14, 2.63], [5.03, 8.72, 5.81], [0.44, 5.58, 3.92], [2.64, 2.85, 10.7], [4.95, 2.97, 5.79], [1.93, 9.78, 5.07], [9.07, 4.02, 0.45], [0.91, 4.95, 9.36], [4.53, 1.45, 9.7], [8.69, 1.85, 2.26], [0.63, 2.29, 1.81], [3.68, 6.92, 7.66], [4.04, 5.49, 10.18], [1.01, 8.65, 1.95], [9.77, 3.65, 3.98], [7.44, 0.16, 5.35], [10.61, 2.15, 9.8], [6.1, 3.22, 8.8], [6.74, 1.88, 0.4], [4.79, 0.45, 4.77], [9.62, 7.7, 2.6], [9.86, 9.49, 5.99], [2.86, 7.29, 4.1], [1.22, 7.18, 6.71], [8.66, 9.6, 9.08], [3.1, 3.65, 8.16], [7.26, 5.28, 2.78], [1.93, 7.84, 9.68], [7.61, 2.53, 6.52], [5.69, 8.28, 9.59], [8.28, 4.84, 5.63], [2.57, 4.98, 1.71], [0.18, 6.31, 0.59], [2.27, 3.18, 3.9], [3.4, 7.35, 0.96], [3.44, 1.32, 1.86], [6.95, 5.98, 8.92], [5.33, 3.95, 0.79]], "Sn": [[2.46, 5.32, 3.85], [7.24, 4.46, 7.53], [4.84, 8.78, 0.45], [7.82, 7.8, 9.3], [4.57, 5.69, 1.45], [5.96, 1.34, 6.21], [4.39, 3.53, 9.82], [10.06, 2.33, 0.73], [10.52, 7.95, 7.09]], "W": [[8.31, 10.84, 1.88], [10.64, 7.95, 1.09], [10.11, 5.11, 5.12], [2.14, 9.53, 9.2], [6.36, 1.03, 9.9]], "Zn": [[5.09, 6.52, 8.79], [5.37, 9.26, 7.77], [9.25, 2.32, 8.08], [0.45, 2.51, 3.73], [9.15, 8.59, 4.38], [6.53, 7.34, 5.87], [3.15, 0.84, 0.04], [2.43, 3.0, 1.72]]}}, "density": {"method": "The volume that VASP's r²SCAN+rVV10 gave after the learned potential's quench.", "known_error": "It was 4% from the measured density (root mean square) in 45 oxide glasses and dense films.", "g_per_cm3": 6.69}, "thermal_conductivity": {"method": "Calculated by the harmonic theory of Allen and Feldman, in r²SCAN+rVV10 without spin, by our plane-wave PAW DFT code. That relaxed the cell's atoms again at its volume, to 0.003 eV/Å, and found its force constants by perturbation theory, at 500 eV and Γ. They were interpolated to 4×4×4 wavevectors, with the long-ranged forces of the Born charges. A mode's diffusivity sums its couplings to the others by the heat flux, and we gave that sum's delta function a Gaussian's standard deviation of 0.97 meV, which is four spacings of the lower half of the modes. The modes have Bose–Einstein statistics, and the structure is frozen at every temperature. Anharmonicity, the long free paths of sound waves, any electrons' heat and a film's interfaces are left out.", "known_error": "It usually reads low, and it failed its check on films. For about 55 bulk oxide glasses at room temperature, it gave a median 0.8 of the measured value, and 0.65 to 1.1 for eight in ten. About a quarter of those were measured as diffusivities, which we multiplied by our own heat capacities. For 19 oxide and nitride films the median was 0.8 too, but that range was 0.5 to 1.6, and it predicted the changes between one laboratory's films no better than assuming none. In–Zn and In–Ga–Zn oxides read 0.45 to 0.75, and no oxide of Hf or Zr could be checked. Other temperatures are nearly unchecked, and the cold values can be much lower still, as Si₃N₄'s was at 100 K.", "cautions": ["Some of these results are doubtful; see the notes after them."], "at_300_k_w_per_m_k": 0.724, "along_x_y_and_z_at_300_k_w_per_m_k": [0.721, 0.744, 0.708], "by_temperature_w_per_m_k": {"100 K": 0.419, "150 K": 0.545, "200 K": 0.629, "250 K": 0.686, "300 K": 0.724, "400 K": 0.771, "500 K": 0.797, "600 K": 0.812}, "notes_on_the_results": {"cautions": ["In this cell, some interpolated modes away from Γ are imaginary, and are left out."]}}, "dielectric_response": {"method": "Perturbation theory in r²SCAN+rVV10 by our DFT code, on a shifted 2×2×2 mesh, with the ions' part from the harmonic modes at Γ. One soft mode can dominate that part in a cell.", "known_error": "These weren't themselves checked against measurements. In 356 oxide cells both constants were a median 2% above those of a method in VASP, whose static constant erred by about 25% against measured oxides. That one was 1.6 to 1.8 times too high for five of nine films with much La or Zr, and only 0.4 to 0.6 of the four highest measured constants, those of Nb₂O₅, SrTa₂O₆, LaLuO₃ and a bismuth borate.", "electronic_dielectric_constant": 4.34, "static_dielectric_constant": 17.2, "mean_born_charges_e": {"In": 3.44, "O": -2.1, "Sn": 4.08, "W": 5.37, "Zn": 2.23}}, "run_times": ["r²SCAN+rVV10 relaxation, perturbation theory with a field and Allen–Feldman sums in our DFT code (103 atoms): 732 s on 16 vCPUs (AMD EPYC)."]}